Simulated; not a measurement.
{"formula": "Y2ZnNiO6", "space_group": "R-3", "property": "dielectric response", "method": {"name": "r²SCAN+U (U = 2.4 eV on Ni) perturbation theory, at 0 K", "program": "dft", "known_error": "In our tests against measurements, in r²SCAN without a U, electronic permittivities over 5, in transition metals' compounds, were typically 16% too high (12 crystals), and static ones from 20 to 40 were 16% off (20, mostly measured at room temperature)."}, "notes": ["The indices and the reflectance, at normal incidence, hold well below the gap and above the vibrations, and the polarisability is by Clausius and Mossotti's relation. A single permittivity is a mean over directions, and the single index and the reflectance follow from the mean electronic permittivity. The principal indices are listed lowest first, and the birefringence is their spread.", "Tensors have x along a and y in the plane of a and b, and a Born tensor is that of the atom at its site's listed position, with a row for each direction of the field.", "The listed frequencies are harmonic, at Γ and transverse, with each degenerate set given once. Stability away from Γ wasn't calculated.", "The remaining notes are on the crystal's structure and ground state.", "In a compound of low-spin Fe, Co or Ni without moments, the gap in r²SCAN+U can be too wide as well as too narrow."], "caution": "Some of these results are doubtful; see the notes after them.", "values": {"static_permittivity": 27.3, "electronic_permittivity": 7.37, "ionic_permittivity": 19.9, "refractive_index": 2.71, "principal_refractive_indices": [2.708, 2.708, 2.728], "birefringence": 0.02, "reflectance_below_the_gap": 0.213, "electronic_polarisability_Å3_per_formula_unit": 17.4, "static_permittivity_tensor": [[19.9, 0, 0], [0, 19.9, 0], [0, 0, 42.0]], "electronic_permittivity_tensor": [[7.33, 0, 0], [0, 7.33, 0], [0, 0, 7.44]], "born_charges_e": [{"site": "Y", "mean": 3.92, "tensor": [[4.07, 0.39, 0], [-0.39, 4.07, 0], [0, 0, 3.62]]}, {"site": "Zn", "mean": 2.9, "tensor": [[3.01, -0.28, 0], [0.28, 3.01, 0], [0, 0, 2.68]]}, {"site": "Ni", "mean": 2.31, "tensor": [[2.29, 0.64, 0], [-0.64, 2.29, 0], [0, 0, 2.34]]}, {"site": "O", "mean": -2.17, "tensor": [[-1.85, -0.56, 0.4], [-0.18, -2.63, 0.3], [0.37, 0.7, -2.04]]}], "infrared_active_frequencies_cm-1": [115, 166, 209, 234, 319, 399, 496, 498, 601, 635], "permittivity_that_each_adds": [10.2, 4.2, 0.87, 1.31, 1.08, 0.01, 1.29, 0.0, 0.49, 0.5], "other_optical_frequencies_cm-1": [109, 122, 251, 379, 393, 483, 560, 670], "highest_polar_longitudinal_frequency_cm-1": 690}, "structure": {"cell": {"a": 5.431, "c": 12.559}, "sites": [["Y", "6c", 0, 0, 0.2576], ["Zn", "3a", 0, 0, 0], ["Ni", "3b", 0, 0, 0.5], ["O", "18f", 0.0225, 0.4219, 0.2505]], "relaxed_in": "r²SCAN+U (U = 2.4 eV on Ni)", "starting_structure": "a calculated one from the Alexandria database"}, "ground_state": {"method": "r²SCAN+U", "program": "dft", "energy_above_hull_meV_per_atom": 63, "magnetic_order": "none"}, "notes_on_the_results": {"notes": ["The k-mesh may be coarse for the vibrations. It wasn't refined further, since a small error in their forces would change the static permittivity by under 4%.", "Of the 19.9 that the ions add to the mean permittivity, 10.2 comes from the vibration at 115 cm⁻¹ (kinetic energy 50% Y and 39% O) and 4.20 from that at 166 cm⁻¹ (50% O and 33% Y). The polar vibrations' mean frequency, weighted by what each adds and taken over inverse squares, is 143 cm⁻¹.", "The lowest optical vibration's kinetic energy is 63% O and 37% Y, and the highest one's 100% O.", "The structure's symmetry forbids piezoelectricity."]}, "run_times": {"this_property": ["r²SCAN+U DFPT Γ-point phonons, permittivity and Born charges with their ground state (10 atoms, 5×5×5 k-mesh, further k-points of its own for the field's response): 44 s on 16 vCPUs (Intel Xeon)."]}}